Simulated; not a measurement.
{"formula": "Ti9ZnAl2", "space_group": "P4/mmm", "property": "magnetic ground state among collinear orders", "method": {"name": "r²SCAN", "program": "dft", "known_error": "On metals with no moment on V to Ni or in an f shell in our tests, it told rightly whether a magnet has a net moment or is an antiferromagnet in 4 of 7, gave moments to 7 of 18 that have no magnetic order, and made weak magnets' moments several times too large. Its competing phases and elements may have used any of our builds. Put on one zero, their energies agreed within 0.13 meV per atom in nine of ten, but about one magnetic run in fifty ended in another state."}, "notes": ["The moments are spins alone, and a site's is that within a sphere whose radius is about 0.4 of its atom's shortest bond.", "A label such as Ti2 counts that element's sites, in the structure's order."], "caution": "Some of these results are doubtful; see the notes after them.", "structure": {"cell": {"a": 4.046, "c": 12.055}, "sites": [["Ti", "1a", 0, 0, 0], ["Ti", "2e", 0, 0.5, 0.5], ["Ti", "2g", 0, 0, 0.3309], ["Ti", "4i", 0, 0.5, 0.1657], ["Zn", "1c", 0.5, 0.5, 0], ["Al", "2h", 0.5, 0.5, 0.332]], "relaxed_in": "r²SCAN", "starting_structure": "a calculated one from the Alexandria database"}, "values": {"magnetic_order": "antiferromagnetic", "kind_of_order_is_decided_in_this_method": true, "net_moment_μB_per_formula_unit": 0.0, "site_moments_μB": {"Ti2": [0.46, -0.46], "Ti4": [0.56, -0.56]}, "list_of_orders": [{"order": "the ground state's order (spins opposed in all of the Ti2–Ti2 pairs at 2.85 Å, all of the Ti4–Ti4 pairs at 2.85 Å, all at 4.00 Å, none at 4.03 Å and all of the Ti2–Ti4 pairs at 4.04 Å)", "energy_meV_per_magnetic_atom": -8.0}, {"order": "spins opposed in all of the Ti2–Ti2 pairs at 2.85 Å, all of the Ti4–Ti4 pairs at 2.85 Å, all at 4.00 Å, none at 4.03 Å and half of the Ti2–Ti4 pairs at 4.04 Å (0.2 to 0.5 μB on Ti)", "energy_meV_per_magnetic_atom": -4.9}, {"order": "spins opposed in all of the Ti4–Ti4 pairs at 2.85 Å, all at 4.00 Å and none at 4.03 Å (0.5 μB on only 2/3 of the Ti)", "energy_meV_per_magnetic_atom": -4.5}, {"order": "no moments", "energy_meV_per_magnetic_atom": 0}]}, "ground_state": {"method": "r²SCAN", "program": "dft", "energy_above_hull_meV_per_atom": 22}, "notes_on_the_results": {"notes": ["By their coarse meshes of k-points, the list's energies can be several meV off.", "Spins are opposed in all of the Ti2–Ti2 pairs at 2.86 Å and in all of the Ti4–Ti4 pairs at 2.86 Å. DFT often gives a metal weak moments that the real one lacks, so this one's may not be real.", "This is the lowest state found from 15 collinear starts. The list's distances and energies, per magnetic atom, are from rougher runs with fewer k-points, on the structure relaxed from parallel spins. With the two compared states relaxed and with the full k-points, this state lies 9.4 meV per magnetic atom below the state without moments. The list leaves out further states, from −2.3 up. The atoms that count as magnetic here are 2/3 of the Ti."]}}